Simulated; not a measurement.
{"formula": "Ta2Co2In", "space_group": "P4/mbm", "property": "electric field gradients and quadrupole couplings", "method": {"name": "r²SCAN", "program": "dft", "known_error": "In our tests on 74 crystals, none a known magnet or with a U, 83 quadrupole couplings lay typically 10% from the measured ones, but small ones can be far off, and in four salts with nearly degenerate d orbitals Fe's Mössbauer splittings were mostly 1.6 to 3 times too large."}, "notes": ["The gradients are for atoms at rest. Vzz is the tensor's principal value of largest size. A coupling is the size of eQVzz/h, for the isotope's tabulated quadrupole moment Q (Stone, IAEA, INDC(NDS)-0833, 2021).", "Spin–orbit coupling is left out, which can move the gradients at and beside Ta and In. In our tests it moved some heavy elements' by next to nothing, and Bi's in Bi₂Se₃ by over half.", "The gradients are those of the magnetic state, whose order, uneven filling of the orbitals or slight distortion can give a site a gradient or an asymmetry that the structure's symmetry forbids. Where it makes a site's atoms differ, the largest is given. An NQR line leaves out the hyperfine field of that order, which would split it.", "The remaining notes are on the crystal's structure and ground state.", "r²SCAN puts the magnetic metals Cr, Fe and Co too low in energy beside many of their compounds, so one that has been made can seem unstable, most of all where that element is among its competing phases.", "r²SCAN can give a metal moments that are too large, or that the real one lacks, and can choose the wrong order."], "caution": "Some of these results are doubtful; see the notes after them.", "structure": {"cell": {"a": 7.049, "c": 3.084}, "sites": [["Ta", "4g", 0.1638, 0.6638, 0], ["Co", "4h", 0.3709, 0.8709, 0.5], ["In", "2b", 0, 0, 0.5]], "relaxed_in": "r²SCAN", "starting_structure": "a calculated one from the Alexandria database"}, "values": {"sites": {"Ta": {"Vzz_1e21_V_per_m2": 30.3, "asymmetry": 0.3, "isotope": "181Ta", "quadrupole_coupling_size_MHz": 2324, "highest_NQR_line_MHz": 493}, "Co": {"Vzz_1e21_V_per_m2": 5.29, "asymmetry": 0.61, "isotope": "59Co", "quadrupole_coupling_size_MHz": 53.7, "highest_NQR_line_MHz": 11.1}, "In": {"Vzz_1e21_V_per_m2": 8.81, "asymmetry": 0.0, "Vzz_axis": "along c (towards a neighbouring In)", "isotope": "115In", "quadrupole_coupling_size_MHz": 164, "highest_NQR_line_MHz": 27.4}}}, "ground_state": {"method": "r²SCAN", "program": "dft", "energy_above_hull_meV_per_atom": 67, "magnetic_order": "antiferromagnetic"}, "notes_on_the_results": {"notes": ["By Löwdin's projections, In's p orbital along the axis of Vzz holds 0.78 electrons, and the two across it 0.93 each on average. These counts move charge from anions to cations, so they compare only between sites with like neighbours, and to about 0.03 electron. In our tests an imbalance of under 0.2 electron followed the gradient poorly.", "At Ta and Co, a coarser mesh of k-points may change the gradient by up to a quarter, or by 0.04 × 10²¹ V/m² where it is small."]}, "run_times": {"this_property": ["r²SCAN single point with electric field gradients, 2 runs (10 atoms, spin-polarised): 90 s (1,200 k-points) and 2.0 min (2,548 k-points) on 16 vCPUs (AMD EPYC).", "r²SCAN single point (10 atoms, 550 k-points, spin-polarised): 53 s on 16 vCPUs (AMD EPYC).", "Together these used 70 vCPU-minutes."]}}